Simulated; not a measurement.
{"material": "ReO₃ on InP(001)", "family": "metallic compounds on III–V and II–VI semiconductors", "design": {"semiconductor": "InP", "face": "(001)", "contact": "ReO3"}, "name": "ReO₃ on InP(001)", "semiconductor": "InP", "semiconductor_face": "(001)", "contact": "ReO3", "contact_structure": "relaxed from COD 1010031", "contact_space_group": "Pm-3m", "spin": "none, so any magnetic order is left out", "terminating_element": null, "segregated_element": null, "method": "Periodic cells of alternating semiconductor and contact, each with two interfaces and its own orientation of the contact, which takes the strain. The learned potential PET-MAD chose each cell's endings and arrangement. Our DFT code then relaxed all but the semiconductor's middle in r²SCAN (PAW, 480 eV). A barrier joins r²SCAN's Fermi level to the bulk's HSE06 band edges through the electrostatic potential in that middle, with spin–orbit coupling in the valence edge. It and the interface energy are means of the cell's two interfaces. The interface energy is against the bulk semiconductor and the strained contact, whose strain energy is the learned potential's, at the chemical potentials given, which are in the middle of any range that is left free, and against the pure element for any added atoms. That with no reservoir has each cell at the potentials that favour it least, of those that the two crystals allow. A relaxation has settled once its forces are under 0.12 eV/Å and the next step promises under 0.03 eV, or once they are under 0.35 eV/Å and two steps have gained under 0.03 eV.", "check_against_measurements": {"summary": "This method failed its comparison with measurements on such contacts. Against 47 published barriers of cleanly laid contacts on III–V crystals, nearly all pure metals and two on an antimony-covered face, it was 0.30 eV off (root mean square), and 0.19 eV too low on average. The difference between two contacts on one crystal was 0.22 eV off, which is worse than the 0.17 eV of predicting none, though the difference between two semiconductors under one metal did beat that. These compounds, the ordered alloys and interface energies are unchecked. So these values are this method's, and aren't known to be a real contact's.", "properties": {}}, "notes": ["every interface is clean and at 0 K; the search lets the outer 3 to 4 Å of each crystal mix, which for a reactive metal can take up most or all of the contact, as that may be only 11 Å thick", "the search is short and can miss the lowest arrangement, and the barriers have no image lowering or band bending", "the k-mesh is shifted to leave out the zone's centre, so states at a band's very edge aren't sampled; a negative barrier means that the Fermi level lies in the band, and its size is rough", "VASP supplied the band edges' small steps from the k-mesh to the true extrema, and the spin–orbit shift"], "caution": "Some of these results are doubtful; see the notes after them.", "electron_barrier_eV": 0.64, "hole_barrier_eV": 0.69, "hse06_band_gap_eV": 1.34, "interface_energy_J_per_m2": -0.36, "interface_energy_with_no_reservoir_J_per_m2": 0.94, "values_are": "means over the cells", "cells_without_a_result": 0, "barrier_standard_error_eV": 0.31, "barrier_standard_error_is": "from the difference between a cell's two interfaces", "chemical_potentials_against_the_elements_eV": {"In": -0.38, "P": -0.38, "Re": -3.53, "O": -1.18}, "cells": [{"contact_face": "(100)", "contact_strains_percent": [-0.3, -0.3], "area_angstrom2": 69.7, "formula": "In36O54P34Re15", "electron_barrier_eV": 0.64, "hole_barrier_eV": 0.69, "interface_energy_J_per_m2": -0.36, "rough_electron_barriers_at_the_semiconductors_upper_and_lower_faces_from_the_field_in_its_middle_eV": [0.33, 0.95], "k_mesh": [4, 4, 1], "largest_force_eV_per_angstrom": 0.065, "relaxation_settled": true, "thickest_mixed_layer_angstrom": 2.1, "contact_atoms": 69, "contact_atoms_over_3.6_angstrom_from_the_semiconductors": 38, "structure_from_the_learned_potential": {"lattice_angstrom": [[8.349, 0.0, 0.0], [0.0, 8.349, 0.0], [3.373, -0.766, 38.17]], "species": ["O", "O", "Re", "O", "O", "Re", "Re", "O", "O", "Re", "Re", "O", "O", "O", "O", "O", "O", "O", "O", "O", "In", "In", "In", "In", "O", "O", "P", "P", "P", "P", "In", "In", "In", "In", "P", "P", "P", "P", "In", "In", "In", "In", "P", "P", "P", "P", "In", "In", "In", "In", "P", "P", "P", "P", "In", "In", "In", "In", "P", "P", "P", "P", "In", "In", "In", "In", "P", "P", "P", "P", "In", "In", "In", "In", "P", "P", "P", "P", "In", "In", "In", "In", "P", "P", "P", "P", "O", "P", "In", "In", "In", "O", "P", "In", "O", "O", "O", "O", "O", "O", "O", "O", "O", "Re", "O", "O", "Re", "O", "Re", "O", "Re", "Re", "O", "O", "O", "O", "O", "O", "O", "O", "O", "O", "O", "O", "Re", "Re", "Re", "Re", "Re", "O", "O", "O", "O", "O", "O", "O", "O", "O", "O"], "cartesian_positions_angstrom": [[2.062, 4.15, -16.655], [6.226, 8.327, -16.652], [6.232, 4.148, -16.616], [5.401, 5.806, -16.674], [7.062, 2.495, -16.557], [4.569, 7.493, -16.606], [7.887, 0.807, -16.597], [3.72, 0.825, -16.55], [0.39, 7.483, -16.644], [1.226, 5.819, -16.621], [2.889, 2.492, -16.547], [4.572, 3.33, -16.436], [7.89, 4.976, -16.659], [2.885, 6.662, -16.544], [1.23, 1.648, -16.609], [7.888, 0.785, -14.787], [4.649, 7.442, -14.793], [1.135, 5.686, -14.75], [2.86, 2.614, -14.676], [6.259, 4.218, -14.598], [8.056, 4.746, -13.515], [4.419, 3.606, -13.57], [3.259, 7.58, -13.288], [0.942, 0.753, -13.29], [4.583, 0.375, -12.063], [7.969, 7.979, -12.028], [0.249, 2.748, -11.879], [3.922, 5.584, -11.869], [4.462, 1.889, -11.67], [8.074, 6.467, -11.629], [5.925, 6.194, -10.335], [6.594, 2.155, -10.346], [2.262, 2.26, -10.325], [1.923, 6.082, -10.301], [2.092, 8.35, -9.002], [6.26, 8.352, -8.933], [6.262, 4.171, -8.789], [2.089, 4.163, -8.668], [4.213, 4.182, -7.294], [4.162, 8.389, -7.469], [-0.039, 4.163, -7.296], [0.014, 8.311, -7.475], [4.182, 6.323, -5.908], [4.171, 2.064, -5.886], [0.006, 6.283, -5.891], [-0.006, 2.023, -5.907], [6.262, 2.087, -4.428], [6.262, 6.262, -4.428], [2.087, 2.087, -4.428], [2.087, 6.262, -4.428], [6.262, 4.174, -2.952], [6.262, 0.0, -2.952], [2.087, 4.174, -2.952], [2.087, 0.0, -2.952], [0.0, 8.349, -1.476], [0.0, 4.174, -1.476], [4.174, 8.349, -1.476], [4.174, 4.174, -1.476], [0.0, 2.087, 0.0], [0.0, 6.262, 0.0], [4.174, 2.087, 0.0], [4.174, 6.262, 0.0], [2.087, 6.262, 1.476], [2.087, 2.087, 1.476], [6.262, 6.262, 1.476], [6.262, 2.087, 1.476], [2.087, 0.0, 2.952], [2.087, 4.174, 2.952], [6.262, 0.0, 2.952], [6.262, 4.174, 2.952], [4.174, 4.174, 4.428], [4.174, 8.349, 4.428], [0.0, 4.174, 4.428], [0.0, 0.0, 4.428], [4.002, 6.252, 5.822], [4.199, 2.113, 5.981], [0.027, 6.256, 5.86], [0.057, 2.083, 5.98], [6.312, 2.11, 7.474], [6.161, 6.125, 7.052], [2.128, 2.199, 7.537], [2.023, 6.341, 7.459], [6.288, 8.103, 8.588], [6.13, 4.299, 8.806], [2.52, 8.366, 8.982], [1.84, 4.37, 9.056], [7.516, 7.639, 9.479], [4.493, 7.439, 9.837], [4.052, 4.251, 10.296], [7.974, 5.043, 10.494], [0.706, 8.362, 10.935], [4.904, 8.121, 11.16], [8.078, 2.478, 11.434], [4.069, 1.686, 11.577], [8.244, 6.632, 11.953], [6.76, 2.091, 12.215], [4.695, 5.008, 12.116], [0.955, 2.924, 12.324], [2.485, 0.319, 12.238], [4.582, 1.0, 13.658], [7.124, 8.403, 13.968], [2.919, 4.187, 13.882], [6.274, 5.908, 13.937], [4.599, 5.061, 13.947], [3.754, 6.753, 13.893], [0.4, 5.0, 13.991], [7.947, 6.684, 14.024], [5.474, 3.398, 14.123], [2.888, 8.379, 14.08], [1.261, 7.517, 14.158], [6.329, 1.733, 14.188], [1.274, 3.369, 14.234], [2.108, 1.717, 14.368], [7.964, 2.53, 14.506], [1.411, 3.627, 16.02], [6.049, 1.544, 15.964], [3.138, 8.342, 15.928], [7.891, 6.676, 15.889], [4.512, 5.094, 15.882], [2.938, 4.217, 17.947], [7.933, 2.55, 17.675], [4.598, 0.882, 17.97], [1.261, 7.56, 17.724], [6.258, 5.889, 17.752], [1.259, 3.392, 17.858], [6.263, 1.708, 17.858], [2.942, 8.396, 17.817], [7.932, 6.724, 17.782], [4.592, 5.056, 17.78], [2.097, 1.716, 17.731], [7.108, 8.397, 17.8], [3.758, 6.72, 17.857], [0.412, 5.059, 17.899], [5.433, 3.381, 17.769], [1.173, 3.262, 19.712], [6.385, 1.758, 19.715], [2.856, 8.424, 19.681], [7.894, 6.764, 19.661], [4.668, 5.062, 19.673]]}, "structure_relaxed_in_r2scan": {"lattice_angstrom": [[8.349, 0.0, 0.0], [0.0, 8.349, 0.0], [3.379, -0.77, 38.188]], "species": ["O", "O", "Re", "O", "O", "Re", "Re", "O", "O", "Re", "Re", "O", "O", "O", "O", "O", "O", "O", "O", "O", "In", "In", "In", "In", "O", "O", "P", "P", "P", "P", "In", "In", "In", "In", "P", "P", "P", "P", "In", "In", "In", "In", "P", "P", "P", "P", "In", "In", "In", "In", "P", "P", "P", "P", "In", "In", "In", "In", "P", "P", "P", "P", "In", "In", "In", "In", "P", "P", "P", "P", "In", "In", "In", "In", "P", "P", "P", "P", "In", "In", "In", "In", "P", "P", "P", "P", "O", "P", "In", "In", "In", "O", "P", "In", "O", "O", "O", "O", "O", "O", "O", "O", "O", "Re", "O", "O", "Re", "O", "Re", "O", "Re", "Re", "O", "O", "O", "O", "O", "O", "O", "O", "O", "O", "O", "O", "Re", "Re", "Re", "Re", "Re", "O", "O", "O", "O", "O", "O", "O", "O", "O", "O"], "cartesian_positions_angstrom": [[2.066, 4.148, -16.717], [6.225, 8.33, -16.668], [6.236, 4.152, -16.623], [5.407, 5.816, -16.671], [7.062, 2.495, -16.548], [4.575, 7.5, -16.622], [7.887, 0.808, -16.597], [3.717, 0.836, -16.552], [0.393, 7.483, -16.652], [1.236, 5.831, -16.661], [2.88, 2.496, -16.549], [4.577, 3.339, -16.474], [7.887, 4.976, -16.668], [2.885, 6.656, -16.576], [1.226, 1.657, -16.581], [7.878, 0.738, -14.793], [4.617, 7.47, -14.818], [1.16, 5.644, -14.803], [2.869, 2.669, -14.702], [6.26, 4.231, -14.607], [8.069, 4.75, -13.541], [4.437, 3.634, -13.566], [3.251, 7.593, -13.259], [0.922, 0.739, -13.259], [4.578, 0.396, -12.074], [7.978, 7.97, -11.998], [0.253, 2.766, -11.897], [3.916, 5.582, -11.875], [4.47, 1.913, -11.696], [8.068, 6.442, -11.654], [5.927, 6.186, -10.344], [6.604, 2.149, -10.361], [2.274, 2.282, -10.344], [1.905, 6.062, -10.314], [2.09, 8.352, -9.037], [6.257, 8.349, -8.945], [6.26, 4.164, -8.792], [2.089, 4.162, -8.666], [4.216, 4.176, -7.289], [4.155, 8.387, -7.478], [-0.042, 4.165, -7.292], [0.017, 8.312, -7.483], [4.181, 6.322, -5.91], [4.168, 2.057, -5.886], [0.007, 6.289, -5.892], [-0.007, 2.023, -5.908], [6.262, 2.087, -4.428], [6.262, 6.262, -4.428], [2.087, 2.087, -4.428], [2.087, 6.262, -4.428], [6.262, 4.174, -2.952], [6.262, 0.0, -2.952], [2.087, 4.174, -2.952], [2.087, 0.0, -2.952], [0.0, 8.349, -1.476], [0.0, 4.174, -1.476], [4.174, 8.349, -1.476], [4.174, 4.174, -1.476], [0.0, 2.087, 0.0], [0.0, 6.262, 0.0], [4.174, 2.087, 0.0], [4.174, 6.262, 0.0], [2.087, 6.262, 1.476], [2.087, 2.087, 1.476], [6.262, 6.262, 1.476], [6.262, 2.087, 1.476], [2.087, 0.0, 2.952], [2.087, 4.174, 2.952], [6.262, 0.0, 2.952], [6.262, 4.174, 2.952], [4.174, 4.174, 4.428], [4.174, 8.349, 4.428], [0.0, 4.174, 4.428], [0.0, 0.0, 4.428], [4.007, 6.252, 5.824], [4.197, 2.115, 5.99], [0.032, 6.262, 5.871], [0.059, 2.087, 5.98], [6.322, 2.138, 7.476], [6.165, 6.162, 7.062], [2.121, 2.187, 7.552], [2.034, 6.328, 7.46], [6.251, 8.135, 8.604], [6.158, 4.331, 8.815], [2.516, 8.344, 8.992], [1.838, 4.369, 9.057], [7.492, 7.704, 9.485], [4.487, 7.465, 9.867], [4.067, 4.268, 10.271], [8.003, 4.984, 10.512], [0.693, 8.334, 10.942], [4.894, 8.153, 11.188], [8.09, 2.444, 11.453], [4.061, 1.712, 11.595], [8.258, 6.603, 11.958], [6.766, 2.066, 12.228], [4.683, 5.012, 12.119], [0.966, 2.911, 12.35], [2.475, 0.35, 12.262], [4.608, 0.972, 13.718], [7.134, 8.395, 13.981], [2.915, 4.177, 13.893], [6.279, 5.901, 13.942], [4.607, 5.056, 13.946], [3.752, 6.746, 13.881], [0.407, 4.994, 14.001], [7.95, 6.676, 14.038], [5.471, 3.386, 14.112], [2.895, 8.366, 14.095], [1.273, 7.511, 14.164], [6.326, 1.721, 14.205], [1.288, 3.362, 14.249], [2.119, 1.714, 14.388], [7.956, 2.521, 14.491], [1.378, 3.597, 16.019], [6.079, 1.558, 15.967], [3.114, 8.328, 15.924], [7.909, 6.673, 15.882], [4.526, 5.095, 15.853], [2.935, 4.219, 17.914], [7.933, 2.546, 17.732], [4.596, 0.878, 17.957], [1.26, 7.554, 17.754], [6.258, 5.884, 17.748], [1.255, 3.385, 17.878], [6.262, 1.706, 17.885], [2.938, 8.392, 17.835], [7.929, 6.718, 17.784], [4.586, 5.053, 17.756], [2.095, 1.713, 17.761], [7.102, 8.391, 17.806], [3.761, 6.718, 17.848], [0.413, 5.055, 17.908], [5.43, 3.376, 17.783], [1.204, 3.276, 19.742], [6.364, 1.723, 19.74], [2.88, 8.42, 19.715], [7.889, 6.759, 19.691], [4.649, 5.067, 19.682]]}}], "notes_on_the_results": {"notes": ["in its cell the two crystals have mixed, so the interface isn't abrupt: the barrier there is that of the mixed layer found, and not of the contact's own crystal and face, and the interface energy includes the heat of that reaction, as far as this thin cell and short search let it go", "the search could add or remove atoms at the chemical potentials given, as if from a reservoir, and the interface energy includes what that gained; had the two crystals been their only source, with pure elements left over, the same cells would give 0.94 J/m², or less if those elements reacted in turn"]}, "run_times": ["structure search with the learned potential PET-MAD (139 atoms): 972 s on 16 vCPUs (AMD EPYC).", "r²SCAN relaxation in our DFT code (139 atoms): 127 s on 16 vCPUs (AMD EPYC).", "r²SCAN single point in our DFT code (139 atoms): 462 s on 16 vCPUs (AMD EPYC)."]}